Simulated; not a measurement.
{"material": "amorphous SiO₂/largely crystalline HfO₂ with an oxide layer of 75% Po and 25% Ga", "family": "dipole layers between amorphous silica and largely crystalline hafnia", "design": {"dopant": "Po", "codopant": "Ga", "share": 25}, "added_cations_1e14_per_cm2": {"Ga": 1.81, "Po": 5.44}, "method": "Learned potentials made this structure. NEP89 quenched the two films, and PET-MAD relaxed them, and then, with every mass set to 25 u, melted the middle of the stack at 5000 K, held it at 3200 K for 4.5 ps, cooled it to 1400 K in 9 ps and then to 100 K, and relaxed it. r²SCAN at 500 eV (PAW, Γ point, dipole correction) then relaxed it for up to 12 steps, towards 0.12 eV/Å. Atoms tagged 0 stayed where the potentials put them, and those tagged 2 moved as one body. The undoped stacks' and crystalline oxides' values were calculated beforehand in the DFT code, with the same PAW files. A threshold shift is the vacuum step of a blank, which is the same stack with a layer of HfO₂, less this stack's.", "check_against_measurements": "This method missed its check: for six elements, differences between mean shifts were 0.32 V off, where 0.25 was allowed and predicting no change gives 0.44. That supports a large change's direction, and not its size. The other quantities are unchecked. No measured shift was compared for Ga. No measured shift was compared for Po.", "limits": "There is no silicon channel, gate metal or fixed charge, and the layer was put at the interface by hand. The potentials have no explicit long-range electrostatics. PET-MAD's energies favour large dipoles more than r²SCAN's do, so it probably exaggerates differences between layers. The slab's free faces can set its gap. The melt's height is fixed by an assumed volume for each oxide, which the added thickness mostly repeats.", "note": "This is one small glass. Its step scatters from glass to glass by 0.6 to 1.2 V, depending on the layer, so only the mean of many is a prediction. A state's shares are as the DFT code divides it among the atoms, and another division would give other shares.", "zero_of_the_shifts": "The blank only adds HfO₂ to HfO₂, which should shift nothing, yet its vacuum step lies 0.26 ± 0.05 V from that of the stack with no layer, for an unknown cause. So the zero of these shifts is unsure by about that much, and those from the blank were mostly more negative than the measured ones.", "threshold_shift_of_all_cells_V": {"mean": -0.705, "standard_error": 0.066, "cells": 123, "mean_from_the_stack_with_no_layer": -0.446}, "r2SCAN": {"vacuum_step_hafnia_less_silica_eV": -0.777, "slab_gap_eV": 3.2, "highest_filled_state_shares": {"Si": 0.0, "O": 0.92, "Hf": 0.04, "Po": 0.03, "Ga": 0.0}, "lowest_empty_state_shares": {"Si": 0.01, "O": 0.46, "Hf": 0.03, "Po": 0.49, "Ga": 0.01}, "threshold_shift_V": -1.055, "largest_force_left_eV_per_angstrom": 0.045, "dopants": {"Ga": {"effective_coordination_number": 4.22, "oxygen_bond_angstrom": 1.879, "share_of_its_oxygens_on_Si": 0.33, "share_of_its_oxygens_on_Hf": 0.22}, "Po": {"effective_coordination_number": 3.96, "oxygen_bond_angstrom": 2.097, "share_of_its_oxygens_on_Si": 0.33, "share_of_its_oxygens_on_Hf": 0.46}}, "Si_O_Si_bridges": 41, "oxygens_on_one_Si": 14, "O_O_bonds": 0}, "structure_from_the_learned_potentials": {"cell_angstrom": [10.5, 10.5, 30.0], "elements": "Si O O O O Si O Si O O O O O O O O Si O O O O Si Si O Si Si Si Si O O O O O O O O O Si O O O Si Si O O O Si O Si Si Si Si O O Si O O O O O O O Si Si O O Si Si O Si O O Hf O O O Hf O O Hf O Hf Hf Hf O O O Hf Hf Hf O O O O O O O O O O O Hf O Hf Hf O O O Hf Hf O Hf O Hf O O O O O Hf Hf O O O O O Hf O O O O Hf Hf O Hf O O O O O O O Hf Hf O O Po O Po O O O Po O O O O O O Ga Ga Po Po O O O Po", "tags": "11111001100110100000000001110111011111111100100110011011011010110000000121211111112121121212121212212222112111111121222221222111221221112222122211111111111111111111111", "positions_angstrom": [[1.536, 9.404, 11.595], [5.487, 3.932, 11.525], [8.204, 9.418, 13.248], [2.5, 10.313, 12.554], [4.15, 0.189, 10.657], [8.188, 0.898, 7.132], [1.486, 5.811, 5.484], [3.726, 0.844, 12.054], [5.348, 6.066, 16.759], [5.612, 6.841, 7.48], [10.018, 4.666, 8.743], [7.539, 5.525, 12.012], [0.716, 5.928, 12.855], [2.063, 1.444, 8.103], [8.754, 8.833, 10.643], [3.98, 1.221, 6.155], [5.26, 0.381, 6.726], [0.76, 6.857, 7.799], [5.217, 0.581, 8.326], [10.128, 4.132, 6.236], [8.543, 2.496, 7.459], [6.962, 6.324, 8.278], [1.515, 7.2, 6.393], [6.756, 0.891, 6.32], [4.861, 9.972, 9.434], [1.832, 6.157, 11.654], [9.255, 2.102, 10.837], [5.217, 0.634, 17.299], [9.312, 0.175, 6.158], [3.277, 2.423, 11.769], [10.36, 7.979, 16.032], [3.121, 5.188, 11.969], [3.102, 7.544, 6.606], [0.075, 9.565, 12.289], [6.918, 4.566, 14.743], [10.26, 2.379, 12.085], [6.251, 9.394, 10.038], [10.212, 5.416, 14.035], [1.546, 10.185, 10.189], [10.31, 1.677, 9.609], [6.603, 5.379, 9.585], [4.022, 3.824, 12.262], [1.259, 4.335, 6.197], [4.125, 8.691, 8.741], [1.395, 5.753, 10.147], [7.865, 5.227, 7.413], [2.407, 1.551, 6.473], [8.947, 6.539, 14.289], [8.893, 7.305, 15.833], [0.943, 5.465, 8.62], [9.067, 4.085, 7.492], [7.724, 9.141, 9.433], [9.211, 0.016, 16.06], [0.387, 9.993, 8.023], [8.996, 9.804, 11.902], [0.334, 5.249, 15.504], [1.448, 0.438, 5.777], [8.077, 3.266, 10.615], [0.558, 0.229, 18.258], [7.754, 7.709, 8.711], [8.513, 0.729, 11.286], [8.077, 10.421, 8.478], [6.941, 4.495, 10.933], [9.811, 2.456, 13.663], [0.643, 8.482, 5.84], [5.111, 9.277, 6.401], [0.287, 9.986, 6.399], [4.492, 8.036, 7.284], [2.027, 2.975, 5.739], [0.948, 0.635, 9.024], [1.867, 4.512, 7.7], [9.463, 4.045, 13.738], [8.492, 9.838, 22.978], [0.834, 6.287, 20.679], [4.611, 9.832, 24.464], [0.902, 3.042, 20.132], [7.506, 9.647, 18.946], [0.431, 1.936, 14.689], [1.104, 8.011, 18.794], [2.251, 6.369, 19.225], [6.053, 6.298, 20.576], [4.948, 8.092, 20.314], [0.657, 1.077, 24.075], [2.374, 9.723, 18.904], [7.377, 1.09, 22.695], [8.752, 6.362, 20.804], [8.803, 8.056, 18.872], [5.909, 1.084, 24.088], [7.53, 6.35, 19.133], [3.249, 6.323, 22.984], [3.557, 9.797, 20.722], [1.802, 9.825, 24.502], [8.569, 6.163, 16.946], [4.612, 6.326, 24.466], [3.524, 6.315, 20.863], [1.804, 6.322, 24.503], [8.738, 2.98, 20.85], [7.057, 6.338, 24.516], [1.807, 2.823, 24.502], [3.996, 10.148, 17.586], [4.662, 4.582, 22.501], [0.66, 8.075, 24.079], [4.658, 1.08, 22.503], [0.659, 4.575, 24.078], [2.135, 3.065, 18.456], [8.335, 1.064, 18.87], [4.614, 2.834, 24.458], [8.84, 4.563, 18.939], [7.474, 2.875, 19.212], [10.216, 8.051, 20.343], [5.539, 1.716, 18.491], [4.588, 1.224, 20.358], [5.133, 1.445, 15.857], [10.199, 4.563, 20.449], [9.904, 1.089, 22.491], [3.059, 2.939, 16.643], [9.909, 8.083, 22.496], [4.662, 8.074, 22.506], [9.862, 9.838, 24.449], [5.908, 4.585, 24.09], [8.495, 6.338, 22.984], [3.576, 7.911, 18.86], [7.38, 8.086, 22.698], [7.057, 2.836, 24.51], [7.054, 9.836, 24.508], [8.816, 9.766, 20.75], [4.848, 4.556, 20.385], [6.018, 9.962, 20.246], [2.131, 1.075, 22.687], [9.863, 6.333, 24.457], [0.334, 2.673, 17.309], [8.493, 2.839, 22.98], [3.248, 9.826, 22.985], [2.862, 1.287, 19.163], [9.84, 4.424, 17.074], [0.939, 9.753, 20.607], [9.906, 4.586, 22.495], [2.135, 8.073, 22.694], [7.379, 4.592, 22.7], [2.131, 4.574, 22.689], [3.575, 2.926, 20.923], [9.865, 2.834, 24.451], [5.91, 8.082, 24.093], [3.247, 2.826, 22.98], [7.613, 8.28, 15.735], [4.693, 0.88, 13.324], [5.995, 4.059, 16.415], [2.013, 7.823, 11.634], [7.618, 0.074, 14.891], [4.091, 3.662, 13.92], [6.586, 10.266, 17.173], [3.026, 7.684, 15.656], [10.209, 0.905, 20.137], [3.406, 4.622, 18.88], [5.677, 7.145, 14.023], [0.846, 4.992, 18.361], [6.274, 4.59, 18.712], [6.3, 7.94, 18.694], [8.378, 1.732, 13.914], [0.216, 1.006, 16.434], [7.075, 6.012, 13.66], [3.329, 1.938, 14.873], [1.454, 8.684, 14.914], [7.873, 3.308, 17.011], [1.712, 10.35, 15.991], [6.042, 2.831, 20.627], [5.252, 7.838, 15.879]]}, "structure_after_r2SCAN": {"cell_angstrom": [10.5, 10.5, 30.0], "elements": "Si O O O O Si O Si O O O O O O O O Si O O O O Si Si O Si Si Si Si O O O O O O O O O Si O O O Si Si O O O Si O Si Si Si Si O O Si O O O O O O O Si Si O O Si Si O Si O O Hf O O O Hf O O Hf O Hf Hf Hf O O O Hf Hf Hf O O O O O O O O O O O Hf O Hf Hf O O O Hf Hf O Hf O Hf O O O O O Hf Hf O O O O O Hf O O O O Hf Hf O Hf O O O O O O O Hf Hf O O Po O Po O O O Po O O O O O O Ga Ga Po Po O O O Po", "tags": "11111001100110100000000001110111011111111100100110011011011010110000000121211111112121121212121212212222112111111121222221222111221221112222122211111111111111111111111", "positions_angstrom": [[1.711, 9.464, 11.525], [5.657, 3.98, 11.504], [8.49, 9.641, 13.324], [2.588, 10.419, 12.533], [4.229, 0.236, 10.681], [8.188, 0.898, 7.132], [1.486, 5.811, 5.484], [3.845, 0.934, 12.075], [5.746, 6.563, 16.697], [5.612, 6.841, 7.48], [10.018, 4.666, 8.743], [7.696, 5.658, 11.943], [0.953, 6.212, 12.751], [2.063, 1.444, 8.103], [8.749, 8.928, 10.67], [3.98, 1.221, 6.155], [5.26, 0.381, 6.726], [0.76, 6.857, 7.799], [5.217, 0.581, 8.326], [10.128, 4.132, 6.236], [8.543, 2.496, 7.459], [6.962, 6.324, 8.278], [1.515, 7.2, 6.393], [6.756, 0.891, 6.32], [4.861, 9.972, 9.434], [2.037, 6.294, 11.532], [9.405, 2.235, 10.846], [5.691, 1.222, 17.191], [9.312, 0.175, 6.158], [3.436, 2.519, 11.771], [10.644, 8.423, 15.854], [3.305, 5.302, 11.823], [3.102, 7.544, 6.606], [0.238, 9.516, 12.182], [7.172, 4.931, 14.711], [10.474, 2.66, 11.994], [6.25, 9.381, 10.032], [10.479, 5.776, 13.964], [1.672, 10.243, 10.135], [10.365, 1.722, 9.585], [6.634, 5.407, 9.585], [4.182, 3.944, 12.182], [1.259, 4.335, 6.197], [4.125, 8.691, 8.741], [1.459, 5.802, 10.108], [7.865, 5.227, 7.413], [2.407, 1.551, 6.473], [9.2, 6.883, 14.191], [9.195, 7.713, 15.711], [0.943, 5.465, 8.62], [9.067, 4.085, 7.492], [7.724, 9.145, 9.436], [9.582, 0.474, 16.068], [0.387, 9.993, 8.023], [9.162, 9.886, 11.897], [0.689, 5.728, 15.394], [1.448, 0.438, 5.777], [8.197, 3.349, 10.608], [1.076, 0.785, 18.149], [7.754, 7.709, 8.711], [8.74, 0.854, 11.361], [8.077, 10.421, 8.478], [7.082, 4.578, 10.926], [10.137, 2.796, 13.598], [0.643, 8.482, 5.84], [5.111, 9.277, 6.401], [0.287, 9.986, 6.399], [4.492, 8.036, 7.284], [2.027, 2.975, 5.739], [0.948, 0.635, 9.024], [1.867, 4.512, 7.7], [9.782, 4.378, 13.712], [9.068, 10.454, 22.87], [1.411, 6.882, 20.555], [5.188, 10.447, 24.357], [1.4, 3.589, 20.038], [8.068, 10.241, 18.843], [0.809, 2.306, 14.585], [1.631, 8.589, 18.664], [2.806, 6.964, 19.091], [6.612, 6.902, 20.496], [5.491, 8.696, 20.21], [1.234, 1.692, 23.967], [2.873, 10.312, 18.807], [7.953, 1.705, 22.587], [9.335, 6.958, 20.697], [9.351, 8.629, 18.75], [6.485, 1.7, 23.981], [8.068, 6.944, 19.05], [3.826, 6.938, 22.876], [4.112, 10.395, 20.613], [2.379, 10.44, 24.395], [8.932, 6.606, 16.866], [5.188, 6.941, 24.358], [4.085, 6.927, 20.725], [2.38, 6.937, 24.395], [9.318, 3.542, 20.755], [7.633, 6.953, 24.409], [2.383, 3.438, 24.394], [4.391, 10.812, 17.357], [5.238, 5.197, 22.393], [1.236, 8.69, 23.972], [5.234, 1.695, 22.395], [1.235, 5.19, 23.971], [2.649, 3.642, 18.376], [8.866, 1.655, 18.789], [5.191, 3.449, 24.35], [9.365, 5.134, 18.881], [8.024, 3.446, 19.159], [10.763, 8.654, 20.233], [5.996, 2.326, 18.362], [5.112, 1.82, 20.268], [5.649, 2.014, 15.724], [10.756, 5.179, 20.357], [10.481, 1.704, 22.384], [3.553, 3.451, 16.573], [10.485, 8.698, 22.388], [5.238, 8.689, 22.398], [10.438, 10.453, 24.342], [6.485, 5.2, 23.983], [9.071, 6.953, 22.876], [4.121, 8.528, 18.734], [7.956, 8.701, 22.59], [7.634, 3.451, 24.403], [7.631, 10.451, 24.4], [9.36, 10.348, 20.642], [5.386, 5.163, 20.29], [6.552, 10.593, 20.098], [2.707, 1.69, 22.579], [10.439, 6.948, 24.349], [0.81, 3.186, 17.194], [9.069, 3.454, 22.872], [3.824, 10.441, 22.878], [3.354, 1.867, 19.106], [10.302, 4.915, 17.024], [1.487, 10.351, 20.499], [10.483, 5.202, 22.387], [2.712, 8.688, 22.586], [7.956, 5.206, 22.592], [2.708, 5.189, 22.581], [4.108, 3.547, 20.8], [10.441, 3.45, 24.344], [6.487, 8.697, 23.985], [3.824, 3.441, 22.873], [7.918, 8.695, 15.708], [4.802, 0.952, 13.352], [6.408, 4.54, 16.481], [2.309, 7.936, 11.471], [8.002, 0.451, 14.888], [4.286, 3.91, 13.823], [7.035, 10.824, 17.104], [3.399, 8.097, 15.647], [10.757, 1.523, 20.076], [3.938, 5.201, 18.76], [6.001, 7.531, 13.912], [1.361, 5.54, 18.254], [6.805, 5.18, 18.65], [6.846, 8.531, 18.619], [8.716, 2.078, 13.878], [0.62, 1.446, 16.388], [7.319, 6.305, 13.562], [3.722, 2.272, 14.92], [1.816, 9.013, 14.836], [8.337, 3.818, 16.969], [2.055, 10.707, 15.802], [6.578, 3.41, 20.536], [5.604, 8.261, 15.746]]}, "run_times": ["melt and quench of 2 cells with the learned potential PET-MAD, 64 runs (167 atoms): 2,151 to 11,276 s each on 4 vCPUs (AMD EPYC, Intel Xeon).", "r²SCAN relaxation, 127 runs (167 atoms): 520 to 3,984 s each on 16 vCPUs (AMD EPYC, Intel Xeon).", "HSE06 single point, 4 runs (167 atoms): 663 to 1,108 s each on 16 vCPUs (AMD EPYC, Intel Xeon)."]}